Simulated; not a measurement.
{"material": "amorphous SiO₂/largely crystalline HfO₂ with an oxide layer of 50% Ac and 50% Sn", "family": "dipole layers between amorphous silica and largely crystalline hafnia", "design": {"dopant": "Ac", "codopant": "Sn", "share": 50}, "added_cations_1e14_per_cm2": {"Ac": 3.63, "Sn": 3.63}, "method": "Learned potentials made this structure. NEP89 quenched the two films, and PET-MAD relaxed them, and then, with every mass set to 25 u, melted the middle of the stack at 5000 K, held it at 3200 K for 4.5 ps, cooled it to 1400 K in 9 ps and then to 100 K, and relaxed it. r²SCAN at 500 eV (PAW, Γ point, dipole correction) then relaxed it for up to 12 steps, towards 0.12 eV/Å. Atoms tagged 0 stayed where the potentials put them, and those tagged 2 moved as one body. The undoped stacks' and crystalline oxides' values were calculated beforehand in the DFT code, with the same PAW files. A threshold shift is the vacuum step of a blank, which is the same stack with a layer of HfO₂, less this stack's.", "check_against_measurements": "This method missed its check: for six elements, differences between mean shifts were 0.32 V off, where 0.25 was allowed and predicting no change gives 0.44. That supports a large change's direction, and not its size. The other quantities are unchecked. No measured shift was compared for Ac. No measured shift was compared for Sn.", "limits": "There is no silicon channel, gate metal or fixed charge, and the layer was put at the interface by hand. The potentials have no explicit long-range electrostatics. PET-MAD's energies favour large dipoles more than r²SCAN's do, so it probably exaggerates differences between layers. The slab's free faces can set its gap. The melt's height is fixed by an assumed volume for each oxide, which the added thickness mostly repeats.", "note": "This is one small glass. Its step scatters from glass to glass by 0.6 to 1.2 V, depending on the layer, so only the mean of many is a prediction. A state's shares are as the DFT code divides it among the atoms, and another division would give other shares.", "zero_of_the_shifts": "The blank only adds HfO₂ to HfO₂, which should shift nothing, yet its vacuum step lies 0.26 ± 0.05 V from that of the stack with no layer, for an unknown cause. So the zero of these shifts is unsure by about that much, and those from the blank were mostly more negative than the measured ones.", "threshold_shift_of_all_cells_V": {"mean": -0.503, "standard_error": 0.077, "cells": 111, "mean_from_the_stack_with_no_layer": -0.244}, "r2SCAN": {"vacuum_step_hafnia_less_silica_eV": -1.931, "slab_gap_eV": 3.203, "highest_filled_state_shares": {"O": 0.92, "Si": 0.02, "Hf": 0.0, "Sn": 0.0, "Ac": 0.05}, "lowest_empty_state_shares": {"O": 0.62, "Si": 0.02, "Hf": 0.05, "Sn": 0.24, "Ac": 0.06}, "threshold_shift_V": 1.047, "largest_force_left_eV_per_angstrom": 0.06, "dopants": {"Ac": {"effective_coordination_number": 5.57, "oxygen_bond_angstrom": 2.514, "share_of_its_oxygens_on_Si": 0.37, "share_of_its_oxygens_on_Hf": 0.37}, "Sn": {"effective_coordination_number": 5.06, "oxygen_bond_angstrom": 2.034, "share_of_its_oxygens_on_Si": 0.27, "share_of_its_oxygens_on_Hf": 0.4}}, "Si_O_Si_bridges": 45, "oxygens_on_one_Si": 7, "O_O_bonds": 0}, "structure_from_the_learned_potentials": {"cell_angstrom": [10.5, 10.5, 29.0], "elements": "O Si O O O O Si O O O Si O O Si O O Si Si Si O O Si O O O Si Si O Si O O O Si O O Si Si O O Si O Si O Si O O O O Si Si O O Si O O Si O O Si O O O O O O O Si O O O Si O O O Hf O O O O O Hf O O Hf O O Hf O O O Hf O O O Hf O O O Hf O Hf O O O O O O O O O O O Hf O O Hf Hf Hf O O Hf O O Hf Hf Hf Hf Hf Hf Hf O O O Hf Hf Hf O O O O O O Hf O O Sn O O O O Ac Ac O O Sn O O O Ac O O O O Sn Sn Ac", "tags": "0100100010110011011101001011001101001001100010000001001000010111011011111122122211121122122121122121112221121222221121222221212221111111211112121111111111111111111111", "positions_angstrom": [[7.891, 5.193, 6.162], [9.32, 2.068, 10.3], [6.822, 0.282, 7.892], [1.609, 0.13, 7.842], [1.966, 1.374, 10.079], [0.536, 1.276, 5.721], [8.693, 3.921, 6.826], [8.406, 7.182, 7.863], [3.856, 9.395, 11.829], [0.491, 7.145, 7.756], [8.645, 4.817, 9.895], [7.844, 1.796, 9.717], [2.058, 3.404, 5.212], [9.74, 7.282, 8.802], [9.645, 6.083, 9.899], [7.064, 8.92, 9.863], [4.563, 2.6, 8.101], [2.903, 8.315, 11.102], [2.842, 5.266, 11.594], [7.135, 4.967, 10.471], [5.439, 8.671, 7.595], [8.373, 8.675, 10.816], [3.94, 5.146, 5.073], [1.858, 6.798, 5.483], [3.266, 8.057, 9.53], [4.308, 0.776, 5.772], [5.652, 5.588, 10.913], [2.575, 5.556, 9.919], [6.03, 9.64, 8.746], [7.02, 7.79, 5.689], [6.145, 0.073, 12.425], [4.071, 1.485, 11.717], [7.302, 1.797, 8.158], [9.59, 8.602, 9.714], [4.41, 7.724, 5.328], [0.564, 7.515, 6.159], [7.285, 6.829, 12.97], [9.622, 7.086, 5.531], [4.414, 2.258, 5.023], [3.102, 2.337, 10.769], [8.922, 9.725, 11.957], [1.221, 1.483, 8.645], [6.127, 2.892, 8.198], [3.434, 6.524, 5.809], [4.451, 4.712, 11.581], [3.928, 3.719, 7.146], [5.436, 10.142, 5.415], [4.317, 1.161, 7.364], [8.194, 6.815, 6.283], [3.628, 3.622, 5.557], [8.135, 2.38, 6.874], [1.83, 5.268, 12.97], [0.884, 2.815, 6.141], [3.536, 6.479, 7.419], [10.163, 1.583, 9.015], [1.424, 10.497, 6.22], [8.848, 4.271, 8.387], [2.868, 0.084, 5.484], [5.616, 8.594, 5.978], [9.391, 3.653, 10.792], [0.703, 9.109, 5.902], [5.921, 6.635, 12.13], [2.275, 3.53, 11.461], [5.084, 10.444, 9.809], [10.112, 3.799, 6.053], [3.956, 2.853, 9.528], [3.57, 6.526, 9.042], [1.507, 2.741, 7.658], [5.108, 6.204, 9.517], [8.282, 7.361, 11.788], [4.876, 0.091, 11.45], [1.375, 8.871, 11.108], [8.429, 2.621, 15.09], [2.802, 10.33, 16.271], [10.1, 0.717, 22.447], [8.352, 10.101, 22.16], [10.078, 0.926, 20.392], [6.6, 9.779, 23.972], [8.351, 7.377, 21.968], [8.348, 2.128, 21.961], [10.276, 5.047, 18.742], [3.221, 6.161, 16.379], [3.195, 8.93, 20.064], [4.849, 8.631, 23.549], [8.254, 1.078, 18.023], [10.169, 6.233, 20.386], [1.349, 8.633, 23.553], [1.348, 4.854, 22.163], [5.029, 6.435, 18.281], [4.849, 10.102, 22.158], [8.349, 3.378, 23.547], [6.624, 0.935, 20.272], [8.35, 4.852, 22.161], [0.593, 1.28, 18.023], [8.327, 7.608, 19.83], [3.101, 2.086, 23.916], [3.104, 7.337, 23.925], [9.943, 1.448, 11.645], [6.6, 5.966, 22.452], [4.552, 3.94, 18.735], [10.072, 9.381, 17.62], [10.045, 8.672, 19.716], [4.847, 4.854, 22.161], [6.596, 7.338, 23.92], [6.598, 2.086, 23.914], [3.138, 6.303, 20.16], [8.165, 8.741, 18.026], [4.846, 7.378, 21.965], [6.581, 8.796, 19.901], [4.847, 2.128, 21.961], [10.096, 2.085, 23.92], [1.349, 10.103, 22.16], [3.099, 0.717, 22.446], [1.346, 7.38, 21.97], [1.509, 9.16, 18.292], [8.4, 1.99, 19.872], [8.351, 8.63, 23.551], [3.099, 5.374, 18.259], [3.098, 9.779, 23.973], [1.346, 2.13, 21.963], [4.848, 3.378, 23.547], [10.101, 9.777, 23.976], [10.097, 7.335, 23.929], [1.396, 7.788, 19.863], [10.099, 5.968, 22.454], [1.108, 2.175, 19.727], [1.348, 3.381, 23.549], [6.601, 0.715, 22.445], [3.098, 5.969, 22.453], [6.633, 10.128, 18.169], [8.401, 6.004, 18.564], [3.03, 1.302, 19.925], [4.988, 1.008, 18.22], [6.545, 5.08, 18.588], [4.852, 7.74, 19.89], [5.019, 2.254, 19.748], [6.598, 4.527, 23.974], [6.535, 6.216, 20.322], [9.296, 3.93, 17.26], [6.888, 3.363, 19.548], [9.889, 3.42, 19.869], [10.099, 4.526, 23.977], [3.225, 10.222, 18.274], [3.097, 4.527, 23.976], [3.11, 6.954, 11.939], [8.355, 4.641, 15.424], [10.2, 5.146, 14.888], [1.66, 3.914, 18.731], [6.782, 5.325, 16.5], [1.266, 6.416, 18.336], [5.426, 7.454, 16.02], [1.287, 6.881, 14.891], [9.867, 0.127, 15.901], [1.504, 1.079, 13.164], [9.728, 2.047, 16.634], [7.719, 5.434, 13.671], [7.019, 7.944, 14.131], [10.355, 7.949, 16.431], [0.395, 3.395, 13.148], [6.454, 9.786, 16.203], [0.834, 2.323, 15.396], [4.769, 8.937, 18.038], [0.752, 9.214, 13.961], [0.441, 10.182, 12.155], [1.357, 0.373, 15.052], [7.586, 10.33, 14.174]]}, "structure_after_r2SCAN": {"cell_angstrom": [10.5, 10.5, 29.0], "elements": "O Si O O O O Si O O O Si O O Si O O Si Si Si O O Si O O O Si Si O Si O O O Si O O Si Si O O Si O Si O Si O O O O Si Si O O Si O O Si O O Si O O O O O O O Si O O O Si O O O Hf O O O O O Hf O O Hf O O Hf O O O Hf O O O Hf O O O Hf O Hf O O O O O O O O O O O Hf O O Hf Hf Hf O O Hf O O Hf Hf Hf Hf Hf Hf Hf O O O Hf Hf Hf O O O O O O Hf O O Sn O O O O Ac Ac O O Sn O O O Ac O O O O Sn Sn Ac", "tags": "0100100010110011011101001011001101001001100010000001001000010111011011111122122211121122122121122121112221121222221121222221212221111111211112121111111111111111111111", "positions_angstrom": [[7.891, 5.193, 6.162], [9.296, 2.1, 10.286], [6.822, 0.282, 7.892], [1.609, 0.13, 7.842], [1.946, 1.39, 10.098], [0.536, 1.276, 5.721], [8.693, 3.921, 6.826], [8.406, 7.182, 7.863], [3.857, 9.466, 11.852], [0.491, 7.145, 7.756], [8.634, 4.85, 9.872], [7.829, 1.805, 9.713], [2.058, 3.404, 5.212], [9.74, 7.282, 8.802], [9.666, 6.09, 9.892], [7.076, 8.941, 9.835], [4.563, 2.6, 8.101], [2.946, 8.383, 11.065], [2.856, 5.344, 11.555], [7.135, 4.998, 10.447], [5.439, 8.671, 7.595], [8.418, 8.735, 10.738], [3.94, 5.146, 5.073], [1.858, 6.798, 5.483], [3.364, 8.104, 9.514], [4.308, 0.776, 5.772], [5.668, 5.654, 10.863], [2.58, 5.633, 9.9], [6.03, 9.64, 8.746], [7.02, 7.79, 5.689], [6.209, 0.115, 12.266], [4.102, 1.535, 11.692], [7.302, 1.797, 8.158], [9.618, 8.649, 9.627], [4.41, 7.724, 5.328], [0.564, 7.515, 6.159], [7.312, 6.928, 12.82], [9.622, 7.086, 5.531], [4.414, 2.258, 5.023], [3.092, 2.37, 10.776], [9.008, 9.773, 11.84], [1.221, 1.483, 8.645], [6.127, 2.892, 8.198], [3.434, 6.524, 5.809], [4.48, 4.818, 11.595], [3.928, 3.719, 7.146], [5.436, 10.142, 5.415], [4.317, 1.161, 7.364], [8.194, 6.815, 6.283], [3.628, 3.622, 5.557], [8.135, 2.38, 6.874], [1.77, 5.402, 12.836], [0.884, 2.815, 6.141], [3.536, 6.479, 7.419], [10.162, 1.581, 9.028], [1.424, 10.497, 6.22], [8.848, 4.271, 8.387], [2.868, 0.084, 5.484], [5.616, 8.594, 5.978], [9.366, 3.681, 10.757], [0.703, 9.109, 5.902], [5.949, 6.823, 11.956], [2.319, 3.608, 11.428], [5.046, 10.444, 9.766], [10.112, 3.799, 6.053], [3.93, 2.858, 9.512], [3.596, 6.563, 9.021], [1.507, 2.741, 7.658], [5.126, 6.179, 9.437], [8.367, 7.408, 11.682], [4.885, 0.136, 11.397], [1.42, 8.94, 10.993], [8.469, 2.786, 14.786], [2.866, 10.578, 16.002], [10.023, 0.996, 22.095], [8.276, 10.38, 21.808], [9.993, 1.196, 20.053], [6.524, 10.058, 23.62], [8.274, 7.656, 21.616], [8.271, 2.406, 21.608], [10.186, 5.292, 18.4], [3.149, 6.327, 16.058], [3.111, 9.17, 19.754], [4.772, 8.91, 23.197], [8.219, 1.296, 17.701], [10.097, 6.474, 20.035], [1.272, 8.912, 23.2], [1.272, 5.134, 21.81], [4.942, 6.684, 17.931], [4.772, 10.381, 21.805], [8.272, 3.657, 23.194], [6.575, 1.208, 19.941], [8.273, 5.131, 21.808], [0.578, 1.484, 17.749], [8.236, 7.856, 19.475], [3.024, 2.365, 23.564], [3.027, 7.616, 23.573], [9.872, 1.512, 11.66], [6.523, 6.245, 22.099], [4.474, 4.188, 18.421], [9.994, 9.615, 17.333], [9.981, 8.905, 19.404], [4.77, 5.133, 21.809], [6.519, 7.617, 23.568], [6.522, 2.365, 23.562], [3.058, 6.542, 19.828], [8.079, 8.991, 17.743], [4.769, 7.658, 21.613], [6.494, 9.046, 19.608], [4.77, 2.407, 21.608], [10.019, 2.364, 23.567], [1.272, 10.382, 21.808], [3.022, 0.996, 22.093], [1.269, 7.66, 21.618], [1.456, 9.376, 17.946], [8.338, 2.279, 19.513], [8.274, 8.91, 23.199], [3.019, 5.59, 17.909], [3.021, 10.058, 23.62], [1.269, 2.409, 21.61], [4.771, 3.657, 23.194], [10.024, 10.056, 23.624], [10.02, 7.614, 23.576], [1.326, 8.017, 19.5], [10.022, 6.247, 22.102], [1.047, 2.448, 19.409], [1.271, 3.66, 23.196], [6.524, 0.994, 22.092], [3.021, 6.248, 22.101], [6.554, 10.373, 17.857], [8.314, 6.243, 18.219], [2.966, 1.554, 19.637], [4.918, 1.263, 17.908], [6.441, 5.321, 18.235], [4.777, 7.983, 19.536], [4.962, 2.511, 19.412], [6.522, 4.806, 23.622], [6.455, 6.47, 19.98], [9.132, 4.058, 17.051], [6.803, 3.613, 19.197], [9.847, 3.695, 19.588], [10.022, 4.805, 23.624], [3.161, 10.477, 18.003], [3.02, 4.806, 23.624], [3.15, 7.04, 11.922], [8.254, 4.785, 15.189], [10.107, 5.317, 14.785], [1.572, 4.14, 18.366], [6.66, 5.468, 16.188], [1.193, 6.64, 17.979], [5.279, 7.733, 15.657], [1.191, 7.074, 14.652], [9.89, 0.353, 15.618], [1.575, 1.255, 12.95], [9.723, 2.252, 16.356], [7.684, 5.461, 13.398], [7.114, 8.017, 14.002], [10.193, 8.166, 16.186], [0.331, 3.556, 13.021], [6.389, 10.033, 15.921], [0.893, 2.52, 15.232], [4.696, 9.192, 17.75], [0.797, 9.424, 13.792], [0.515, 10.319, 11.986], [1.406, 0.595, 14.827], [7.72, 10.528, 13.978]]}, "run_times": ["melt and quench of 2 cells with the learned potential PET-MAD, 64 runs (166 atoms): 2,729 to 7,114 s each on 4 vCPUs (AMD EPYC, Intel Xeon).", "r²SCAN relaxation, 127 runs (166 atoms): 375 to 3,554 s each on 16 vCPUs (AMD EPYC, Intel Xeon).", "HSE06 single point, 3 runs (166 atoms): 745 to 1,917 s each on 16 vCPUs (AMD EPYC, Intel Xeon)."]}